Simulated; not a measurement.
{"defect": "a vacancy of Ge", "place": "3.3 Å into the Si₀.₂₅Ge₀.₇₅ from interface 2, relaxed Si₀.₂₅Ge₀.₇₅(001) under SiO₂", "stack": "SiO₂ on relaxed Si₀.₂₅Ge₀.₇₅(001)", "series": ["the Ge vacancy in a stack of SiO₂ on relaxed Si₀.₂₅Ge₀.₇₅(001), by its depth at interface 2, relaxed Si₀.₂₅Ge₀.₇₅(001) under SiO₂"], "model": "The clean cell has 212 atoms and is 11.2 × 11.2 Å in the plane. It repeats 18 Å of Si₀.₂₅Ge₀.₇₅ and 12 Å of amorphous SiO₂, with no vacuum. In the plane the Si₀.₂₅Ge₀.₇₅ has r²SCAN's lattice constant (a = 5.611 Å). The alloy is ordered, but its atoms that bond to the film's anions are all Si, and those that bear H are Ge. Its band edges are those of a 16-atom cell of another order, which in r²SCAN lay within 0.06 eV (about 10% of the gap) of the mean of six random 64-atom ones. The film is one small, fully bonded network of about 2.2 g/cm³, which stands in for the glass. The channel's atoms with one, two and three bonds to O number 5, 2 and 1 at interface 1, and 4, 3 and 2 at interface 2. The cell has the bonds of a model of SiO₂ on relaxed Si₀.₅Ge₀.₅(001). That is one of 48 networks that were annealed by switching bonds under a model of springs, with four H atoms on chosen sorts of site. The learned potential PET-MAD relaxed the lowest, and r²SCAN chose among eight for a low energy, a clean gap, a small field in the channel and a usual density. The cell was aged until 47 anneals and pushes with PET-MAD proposed nothing that r²SCAN put 0.01 eV lower. r²SCAN then relaxed its atoms and its period. A real interface has many local structures, and this is only one. The alloy's order has two planes of pure Ge and two of half Ge in turn, which a trend with depth will follow.", "method": "Plane-wave PAW DFT in our DFT code, with waves that fade out about a cutoff of 510 eV and end at 561, the one k-point (¼, ¼, ¼) and 0.01 eV of Gaussian smearing. The meta-GGA r²SCAN and the screened hybrid HSE06 each relaxed all the atoms, at a fixed lattice. The learned potential PET-MAD, which knows no charge, relaxed 68 starts near this site and proposed 20 forms. Rough neutral single points, and then the relaxed states' orbitals, suggested which charges could be stable with the Fermi level between about -0.2 and 1.1 eV on HSE06's scale below. No charge past ±4 was tried, nor past ±2 in a cell that differs from the clean one only by an O atom or an added H. r²SCAN relaxed the likeliest forms, and some that were built by rule, with the charge +4, +3, +2, +1, 0, −1, −2, −3 or −4. In each charge that it held, it also relaxed any new form among the lowest two that another learned potential found from those forms and 32 or more distortions. That search had two rounds, whose starts and forms are counted together, repeats included. The second had more and other distortions, and handed up to twice as many forms to r²SCAN. In the end each charge's Gaussian was moved across the layers from the defect's centre, by its fitted dipole over that charge and by 4 Å at most. The dipole was fitted again there, and that correction is the one used unless it gave a lower energy. The forms were then ranked again. HSE06 relaxed the lowest of them and further starts, with the charge +2, +1, 0, −1, −2, −3 or −4. Each charge's lowest state was then solved again, in every functional, with a free spin and a search for lower electronic states. A charge counts only if it stays at the defect. Its periodic images are removed by this study's own solution of Komsa and Pasquarello's model, with a Gaussian charge and a fitted dipole between layers of calculated permittivity, lined up at the far atoms. As a check, HSE06 relaxed each state again in a cell of twice the area, without that search. A layer's band edges are calculated apart, in the same functional on a k-mesh, and lined up by the potential at its inner atoms. They are the bulk material's, and lack a thin layer's confinement, though a monolayer's are those of the lone sheet. A crystal's have r²SCAN's shift from spin–orbit coupling, which nothing else has, and a glass's lie in the tails of its bands. No energy has vibrations or temperature.", "known_errors": "Against 10 measured levels of dangling bonds at Si and SiC under SiO₂, HSE06 was 0.58 eV off on average (28% of the gap). That failed our check, as it did no better between like cases than predicting no change. On Si its +1/0 levels were on average 0.31 eV too low (28%), and its 0/−1 levels 0.13 eV too high (12%). On SiC those of a C adatom over a second-layer C, which may not be the measured centre, were 2.01 eV too high (62%). Against 46 measured levels of main-group defects in bulk crystals, placed in the middle of such stacks' channels, HSE06 gave a value for 43, and was 0.13 eV off on average (7% of the gap). That missed our marks, but beat predicting no change between like cases. Against 24 measured levels of transition metals placed likewise, HSE06 was 0.18 eV off on average (13% of the gap). That passed our check. Against 9 measured levels in insulators, which are less surely assigned, HSE06 gave a value for 7, and was 0.54 eV off on average (8% of the insulator's calculated gap), mostly too low. That missed our marks, but beat predicting no change between like cases. Against 36 measured valence offsets at insulators, HSE06 was 0.73 eV off on average (36% of their size), mostly too low. That missed our marks, but beat predicting no change between like cases. HSE06's isotropic hyperfine couplings were a median of 22% from 9 measured ones. That missed our marks, but beat predicting no change between like cases. This stack's HSE06 barrier for electrons from Si₀.₂₅Ge₀.₇₅ into amorphous SiO₂, as a mean over its interfaces, is 0.81 eV (26%) under one laboratory's measurement. A 4×4 k-mesh moved r²SCAN's formation energies of seven defects by up to 0.03 eV (about 1%) in a stack on Si that is 12 Å wide, and a Si vacancy's by 0.18 eV (about 5%) in one of 11 Å. The search for forms had one round unless the method says two, and it can miss a lower one, above all in a glass. After one round, a harder search put some charge over 0.1 eV lower in r²SCAN in 18 of 70 random defects, by 0.55 eV on average (19% of those formation energies) and up to 1.3. After two, a third round did so in 8 of 50 others, by 0.47 eV on average (23% of those formation energies) and up to 1.0. A state with fewer than two unpaired electrons had our DFT code's light search for lower electronic states, and its standard one lowered none of 180 such states. In 139 defects, VASP's r²SCAN levels on the same structures differed by 0.02 eV on average (0.8% of the first layer's HSE06 gap).", "notes": ["In HSE06's charge −4 every held start rebonded, so that the defect left the site at which it was made, or spread into the glass. A level to a charge that stayed includes that rearrangement, which needn't be undone when the carrier returns.", "In r²SCAN charge 0 lies 0.57 eV lower, by its relaxation alone, once the defect has moved to a site nearby, which isn't counted here.", "In r²SCAN charge −1 lies 0.55 eV lower, by its relaxation alone, once the defect has moved to a site nearby, which isn't counted here.", "In r²SCAN charge −2 lies 0.55 eV lower, by its relaxation alone, once the defect has moved to a site nearby, which isn't counted here.", "In HSE06 charge −3 lies 0.17 eV lower, by its relaxation alone, once the defect has moved to a site nearby, which isn't counted here.", "In HSE06's charge −4 the defect's rebonding has left Si28 short of a bond, about 4 Å away and 4.9 Å into the Si₀.₂₅Ge₀.₇₅ from interface 2, relaxed Si₀.₂₅Ge₀.₇₅(001) under SiO₂. In HSE06's charge −4 the defect's rebonding has left Ge43 short of a bond, about 6 Å away and 7.3 Å into the Si₀.₂₅Ge₀.₇₅ from interface 2, relaxed Si₀.₂₅Ge₀.₇₅(001) under SiO₂. In HSE06's charge −4 the defect's rebonding has left Ge44 short of a bond, about 4 Å away and 7.3 Å into the Si₀.₂₅Ge₀.₇₅ from interface 2, relaxed Si₀.₂₅Ge₀.₇₅(001) under SiO₂. A carrier on such an atom counts as staying at the defect, but the place given doesn't follow it there.", "At a level outside the gap of Si₀.₂₅Ge₀.₇₅, one of the two charges would in time give its carrier to those bands. It stays at the defect here, since this thin cell's gap is wider or its own atoms hold it."], "conventions": "Edges, levels and orbitals count from each functional's own valence edge of Si₀.₂₅Ge₀.₇₅, where that layer comes nearest to the defect. A formation energy has the Fermi level there, and exchanges atoms with Ge. A solid element has its r²SCAN structure, a dense k-mesh, and no spin unless it's Cr, Mn, Fe, Co or Ni. Atoms keep their numbers in the clean stack. The near atoms' places count from the defect's centre, with z across the layers. Each is at its periodic image nearest that, so a bond may cross the cell's edge. An IAO charge is an atom's charge in our DFT code's intrinsic atomic orbitals. A distortion includes any shift of whole layers against each other, which so small a cell can exaggerate.", "the_site_in_the_clean_stack_in_HSE06": {"atoms": [{"atom": "Ge17", "bonds_angstrom": ["Si 2.420", "Ge 2.453", "Ge 2.454", "Ge 2.491"], "bond_angles_degrees": [102.9, 107.9, 110.0, 110.3, 111.3, 114.0], "iao_charge": -0.01}], "distances_between_its_neighbours_angstrom": [3.84, 3.94, 4.0, 4.02, 4.08, 4.15]}, "band_edges_eV": {"HSE06": {"Si₀.₂₅Ge₀.₇₅": {"valence": 0.0, "conduction": 0.83}, "amorphous SiO₂": {"valence": -4.38, "conduction": 3.1}}, "HISS": {"Si₀.₂₅Ge₀.₇₅": {"valence": 0.0, "conduction": 1.11}, "amorphous SiO₂": {"valence": -4.92, "conduction": 3.62}}, "TASK": {"Si₀.₂₅Ge₀.₇₅": {"valence": 0.0, "conduction": 0.82}, "amorphous SiO₂": {"valence": -4.13, "conduction": 4.37}}, "r²SCAN": {"Si₀.₂₅Ge₀.₇₅": {"valence": 0.0, "conduction": 0.48}, "amorphous SiO₂": {"valence": -3.74, "conduction": 2.63}}, "G₀W₀ from HSE06, in the bulk crystal, on HSE06's scale, with no like correction to the defect's levels": {"known_error": "G₀W₀'s edges aren't shown to be better than the hybrids'. It has no vertex terms or vibrations, its gap of Si is 1.41 eV, or 26% over the 1.12 measured at room temperature, and a start from r²SCAN made seven crystals' gaps 6 to 15% narrower.", "Si₀.₂₅Ge₀.₇₅": {"valence": -0.53, "conduction": 0.48}}}, "lowest held charges as the Fermi level rises through the gap of Si₀.₂₅Ge₀.₇₅": {"HSE06": ["0", "−1", "−2"], "HISS": ["0", "−1", "−2"], "TASK": ["0", "−1", "−2"], "r²SCAN": ["−1", "−2"]}, "charge_transition_levels": [{"charges": "+1/0", "eV": {"HSE06": -0.27, "HISS": -0.03, "TASK": -0.4, "r²SCAN": -0.41}, "against Si₀.₂₅Ge₀.₇₅": {"under the valence edge": ["HSE06", "HISS", "TASK", "r²SCAN"]}, "in_HSE06": {"both_charges_can_be_the_lowest": true, "note": "The two charges differ in their bonds, so the distortion and any relaxation energy include that rebonding, which may have a barrier.", "from the edges of Si₀.₂₅Ge₀.₇₅, eV": {"over_valence": -0.27, "under_conduction": 1.1}, "from the edges of amorphous SiO₂, eV": {"over_valence": 4.1, "under_conduction": 3.37}, "at the fixed atoms of charge +1": {"relaxation_energy_eV": 0.21}, "at the fixed atoms of charge 0": {"relaxation_energy_eV": 0.23}, "eV in a cell of twice the area": -0.36}}, {"charges": "0/−1", "eV": {"HSE06": 0.13, "HISS": 0.23, "TASK": 0.02, "r²SCAN": -0.02}, "against Si₀.₂₅Ge₀.₇₅": {"in the gap": ["HSE06", "HISS", "TASK"], "under the valence edge": ["r²SCAN"]}, "in_HSE06": {"both_charges_can_be_the_lowest": true, "from the edges of Si₀.₂₅Ge₀.₇₅, eV": {"over_valence": 0.13, "under_conduction": 0.7}, "from the edges of amorphous SiO₂, eV": {"over_valence": 4.51, "under_conduction": 2.97}, "at the fixed atoms of charge 0": {"relaxation_energy_eV": 0.12}, "at the fixed atoms of charge −1": {"relaxation_energy_eV": 0.13}, "eV in a cell of twice the area": 0.19}}, {"charges": "−1/−2", "eV": {"HSE06": 0.63, "HISS": 0.97, "TASK": 0.62, "r²SCAN": 0.42}, "against Si₀.₂₅Ge₀.₇₅": {"in the gap": ["HSE06", "HISS", "TASK", "r²SCAN"]}, "in_HSE06": {"both_charges_can_be_the_lowest": true, "mass_weighted_distortion_angstrom_root_u": 3.1, "from the edges of Si₀.₂₅Ge₀.₇₅, eV": {"over_valence": 0.63, "under_conduction": 0.2}, "from the edges of amorphous SiO₂, eV": {"over_valence": 5.01, "under_conduction": 2.47}, "at the fixed atoms of charge −1": {"relaxation_energy_eV": 0.2}, "at the fixed atoms of charge −2": {"relaxation_energy_eV": 0.17}, "eV in a cell of twice the area": 0.62}}, {"charges": "−2/−3", "eV": {"HSE06": 1.14, "HISS": 1.41, "TASK": 1.13, "r²SCAN": 0.83}, "against Si₀.₂₅Ge₀.₇₅": {"over the conduction edge": ["HSE06", "HISS", "TASK", "r²SCAN"]}, "in_HSE06": {"both_charges_can_be_the_lowest": false, "mass_weighted_distortion_angstrom_root_u": 5.4, "from the edges of Si₀.₂₅Ge₀.₇₅, eV": {"over_valence": 1.14, "under_conduction": -0.31}, "from the edges of amorphous SiO₂, eV": {"over_valence": 5.52, "under_conduction": 1.95}, "at the fixed atoms of charge −3": {"relaxation_energy_eV": 0.13}, "eV in a cell of twice the area": 1.07}}, {"charges": "−2/−4", "eV": {"HSE06": 1.07, "HISS": 1.36, "TASK": 1.13, "r²SCAN": 0.84}, "against Si₀.₂₅Ge₀.₇₅": {"over the conduction edge": ["HSE06", "HISS", "TASK", "r²SCAN"]}, "in_HSE06": {"both_charges_can_be_the_lowest": true, "mass_weighted_distortion_angstrom_root_u": 22.2, "note": "The two charges differ in their bonds, so the distortion and any relaxation energy include that rebonding, which may have a barrier.", "from the edges of Si₀.₂₅Ge₀.₇₅, eV": {"over_valence": 1.07, "under_conduction": -0.24}, "from the edges of amorphous SiO₂, eV": {"over_valence": 5.44, "under_conduction": 2.03}, "eV in a cell of twice the area": 1.06}}, {"charges": "−3/−4", "eV": {"HSE06": 0.99, "HISS": 1.31, "TASK": 1.12, "r²SCAN": 0.85}, "against Si₀.₂₅Ge₀.₇₅": {"over the conduction edge": ["HSE06", "HISS", "TASK", "r²SCAN"]}, "in_HSE06": {"both_charges_can_be_the_lowest": false, "mass_weighted_distortion_angstrom_root_u": 21.1, "note": "The two charges differ in their bonds, so the distortion and any relaxation energy include that rebonding, which may have a barrier.", "from the edges of Si₀.₂₅Ge₀.₇₅, eV": {"over_valence": 0.99, "under_conduction": -0.16}, "from the edges of amorphous SiO₂, eV": {"over_valence": 5.37, "under_conduction": 2.1}, "eV in a cell of twice the area": 1.04}}], "U = E(q+1) + E(q−1) − 2E(q), in eV, by q": {"0": {"HSE06": 0.4, "HISS": 0.26, "TASK": 0.42, "r²SCAN": 0.39}, "−1": {"HSE06": 0.5, "HISS": 0.74, "TASK": 0.6, "r²SCAN": 0.44}, "−2": {"HSE06": 0.51, "HISS": 0.44, "TASK": 0.51, "r²SCAN": 0.42}}, "charge_states": [{"charge": "+1", "formation_energy_eV": {"HSE06": 3.62, "HISS": 3.98, "r²SCAN": 3.58}, "in_HSE06": {"net_spin_moment_mu_B": 1, "atoms": [{"atom": "Si26", "bonds_angstrom": {"Si34": 2.336, "Ge33": 2.366, "Ge18": 2.376}, "bond_angles_degrees": [115.5, 116.1, 116.4], "iao_charge": 0.17, "iao_charge_in_the_clean_stack": 0.07}, {"atom": "Ge9", "bonds_angstrom": {"Si6": 2.436, "Si1": 2.44, "Ge22": 2.457}, "bond_angles_degrees": [92.8, 103.1, 105.4], "iao_charge": -0.21, "iao_charge_in_the_clean_stack": -0.21}, {"atom": "Ge27", "bonds_angstrom": {"Si38": 2.451, "Ge24": 2.513, "Ge35": 2.602}, "bond_angles_degrees": [95.9, 101.7, 111.0], "iao_charge": 0.01, "iao_charge_in_the_clean_stack": -0.01}, {"atom": "Ge12", "bonds_angstrom": {"Si2": 2.397, "Ge20": 2.44, "Ge3": 2.461}, "bond_angles_degrees": [94.9, 104.6, 115.3], "iao_charge": -0.07, "iao_charge_in_the_clean_stack": -0.05}], "distances_across_the_defect_angstrom": {"Ge9–Ge27": 2.84, "Ge9–Ge12": 3.99, "Si26–Ge9": 4.0, "Ge27–Ge12": 4.04, "Si26–Ge27": 4.06, "Si26–Ge12": 4.44}, "largest_move_of_a_host_atom_angstrom": {"within 5 Å": 0.53, "beyond": 0.39}, "hirshfeld_spins": {"Ge12": 0.52}, "hyperfine_couplings_MHz": [{"atom": "Ge12", "isotope": "Ge-73", "isotropic": -149.5, "principal_values": [-200.6, -124.4, -123.3]}, {"atom": "Si7", "isotope": "Si-29", "isotropic": -34.1, "principal_values": [-47.5, -27.8, -27.1]}, {"atom": "Si15", "isotope": "Si-29", "isotropic": -26.4, "principal_values": [-36.5, -21.5, -21.1]}, {"atom": "Si2", "isotope": "Si-29", "isotropic": -14.7, "principal_values": [-26.6, -10.1, -7.4]}], "localised_orbitals": [{"eV": -0.01, "spin": "down", "filling": 0.0, "share_on_the_near_atoms": 0.59, "largest_shares": {"Si26": 0.26, "Ge12": 0.08, "Ge9": 0.05}}, {"eV": 0.08, "spin": "up", "filling": 0.0, "share_on_the_near_atoms": 0.58, "largest_shares": {"Si26": 0.34}}, {"eV": 0.35, "spin": "down", "filling": 0.0, "share_on_the_near_atoms": 0.64, "largest_shares": {"Ge12": 0.35, "Si26": 0.08}}], "included_correction_for_periodic_images_eV": 0.02, "near_atoms_angstrom": {"Ge9": [-1.56, -1.02, -0.85], "Ge27": [-1.51, 1.02, 1.12], "Ge12": [1.48, 1.47, -1.56], "Si26": [1.53, -1.63, 1.62], "Si1": [-0.44, -2.64, -2.3], "Ge35": [-0.01, 2.59, 2.56], "Si6": [-3.02, 0.17, -2.39], "Ge18": [2.77, -2.8, -0.04], "Si34": [2.73, -0.05, 2.85], "O163": [-2.07, 1.2, -3.21], "Ge24": [-2.81, 2.86, 0.0], "Si38": [-2.86, -0.09, 2.83], "Ge20": [2.86, 2.83, -0.08], "Ge33": [-0.08, -2.88, 2.82], "Ge22": [-2.96, -2.74, 0.19], "O208": [-0.03, -1.86, -3.67], "Ge3": [0.23, 3.1, -2.92], "Si2": [3.33, 0.42, -2.67]}}, "change of HSE06's formation energy in a cell of twice the area, eV": 0.12, "higher_forms_without_the_electronic_search": {"r²SCAN": [{"eV_higher": 0.36, "net_spin_moment_mu_B": 1, "new_bonds_angstrom": {"Ge9–Ge27": 2.62, "Si26–Ge27": 2.66}, "broken_bonds_angstrom": {"Ge24–Ge27": 3.48, "Ge27–Ge35": 2.84}}]}}, {"charge": "0", "formation_energy_eV": {"HSE06": 3.35, "HISS": 3.96, "r²SCAN": 3.17}, "in_HSE06": {"net_spin_moment_mu_B": 0, "atoms": [{"atom": "Si26", "bonds_angstrom": {"Si34": 2.346, "Ge18": 2.384, "Ge33": 2.402}, "bond_angles_degrees": [112.7, 113.7, 114.7], "iao_charge": 0.15, "iao_charge_in_the_clean_stack": 0.07}, {"atom": "Ge9", "bonds_angstrom": {"Si6": 2.433, "Si1": 2.444, "Ge22": 2.45, "Ge27": 2.799}, "bond_angles_degrees": [92.6, 95.5, 102.8, 104.2, 104.5, 151.2], "iao_charge": -0.2, "iao_charge_in_the_clean_stack": -0.21}, {"atom": "Ge27", "bonds_angstrom": {"Si38": 2.446, "Ge24": 2.513, "Ge35": 2.612, "Ge9": 2.799}, "bond_angles_degrees": [94.7, 98.7, 101.6, 103.4, 111.2, 145.7], "iao_charge": 0.04, "iao_charge_in_the_clean_stack": -0.01}, {"atom": "Ge12", "bonds_angstrom": {"Si2": 2.443, "Ge20": 2.471, "Ge3": 2.535}, "bond_angles_degrees": [87.5, 92.5, 100.8], "iao_charge": -0.26, "iao_charge_in_the_clean_stack": -0.05}], "distances_across_the_defect_angstrom": {"Ge9–Ge27": 2.8, "Ge9–Ge12": 3.67, "Ge27–Ge12": 3.73, "Si26–Ge12": 3.82, "Si26–Ge9": 3.87, "Si26–Ge27": 3.95}, "new_bonds_angstrom": {"Ge9–Ge27": 2.8}, "largest_move_of_a_host_atom_angstrom": {"within 5 Å": 0.55, "beyond": 0.42}, "localised_orbitals": [{"eV": -0.51, "spin": "both", "filling": 1.0, "share_on_the_near_atoms": 0.39, "largest_shares": {"Ge12": 0.15, "Si2": 0.05, "Ge9": 0.04, "Si7": 0.03}}, {"eV": 0.3, "spin": "both", "filling": 0.0, "share_on_the_near_atoms": 0.59, "largest_shares": {"Si26": 0.31, "Ge12": 0.05}}, {"eV": 0.84, "spin": "both", "filling": 0.0, "share_on_the_near_atoms": 0.59, "largest_shares": {"Ge27": 0.18, "Ge9": 0.12, "Ge35": 0.08, "Ge43": 0.05}}], "included_correction_for_periodic_images_eV": -0.02, "near_atoms_angstrom": {"Ge9": [-1.58, -1.04, -0.82], "Ge27": [-1.53, 1.0, 1.11], "Ge12": [1.34, 1.13, -1.27], "Si26": [1.5, -1.51, 1.48], "Si1": [-0.44, -2.64, -2.27], "Ge35": [-0.02, 2.58, 2.53], "Si6": [-3.05, 0.14, -2.36], "Si34": [2.74, -0.03, 2.82], "Ge33": [-0.05, -2.82, 2.75], "Ge18": [2.8, -2.78, -0.07], "Ge20": [2.81, 2.78, -0.16], "O163": [-2.1, 1.15, -3.19], "Ge24": [-2.8, 2.87, 0.01], "Ge3": [0.31, 2.9, -2.77], "Si38": [-2.88, -0.09, 2.83], "Ge22": [-3.0, -2.77, 0.18], "O208": [-0.05, -1.86, -3.65], "Si2": [3.28, 0.47, -2.61]}}, "change of HSE06's formation energy in a cell of twice the area, eV": 0.03, "higher_forms_without_the_electronic_search": {"r²SCAN": [{"eV_higher": 1.03, "net_spin_moment_mu_B": 0, "new_bonds_angstrom": {"Ge12–Ge18": 2.74}, "broken_bonds_angstrom": {"Ge18–Ge29": 3.89}}]}}, {"charge": "−1", "formation_energy_eV": {"HSE06": 3.48, "HISS": 4.19, "r²SCAN": 3.15}, "in_HSE06": {"net_spin_moment_mu_B": 1, "atoms": [{"atom": "Si26", "bonds_angstrom": {"Si34": 2.347, "Ge33": 2.399, "Ge18": 2.401}, "bond_angles_degrees": [110.2, 110.4, 110.6], "iao_charge": 0.0, "iao_charge_in_the_clean_stack": 0.07}, {"atom": "Ge9", "bonds_angstrom": {"Si6": 2.426, "Si1": 2.438, "Ge22": 2.468, "Ge27": 2.768}, "bond_angles_degrees": [91.6, 96.1, 103.5, 103.6, 104.7, 151.3], "iao_charge": -0.18, "iao_charge_in_the_clean_stack": -0.21}, {"atom": "Ge27", "bonds_angstrom": {"Si38": 2.454, "Ge24": 2.504, "Ge35": 2.617, "Ge9": 2.768}, "bond_angles_degrees": [94.9, 99.4, 101.0, 103.1, 111.5, 145.5], "iao_charge": 0.05, "iao_charge_in_the_clean_stack": -0.01}, {"atom": "Ge12", "bonds_angstrom": {"Si2": 2.452, "Ge20": 2.496, "Ge3": 2.519}, "bond_angles_degrees": [85.3, 92.6, 101.3], "iao_charge": -0.27, "iao_charge_in_the_clean_stack": -0.05}], "distances_across_the_defect_angstrom": {"Ge9–Ge27": 2.77, "Ge9–Ge12": 3.6, "Ge27–Ge12": 3.7, "Si26–Ge9": 3.78, "Si26–Ge27": 3.82, "Si26–Ge12": 3.83}, "new_bonds_angstrom": {"Ge9–Ge27": 2.77}, "largest_move_of_a_host_atom_angstrom": {"within 5 Å": 0.55, "beyond": 0.38}, "hirshfeld_spins": {"Si26": 0.45}, "hyperfine_couplings_MHz": [{"atom": "Si26", "isotope": "Si-29", "isotropic": -317.3, "principal_values": [-430.9, -260.8, -260.3]}, {"atom": "Ge12", "isotope": "Ge-73", "isotropic": -37.1, "principal_values": [-38.5, -36.9, -35.8]}, {"atom": "Ge9", "isotope": "Ge-73", "isotropic": -22.4, "principal_values": [-25.1, -21.5, -20.6]}, {"atom": "Ge45", "isotope": "Ge-73", "isotropic": -18.7, "principal_values": [-22.7, -16.9, -16.4]}], "localised_orbitals": [{"eV": -0.29, "spin": "up", "filling": 1.0, "share_on_the_near_atoms": 0.45, "largest_shares": {"Ge12": 0.19, "Si2": 0.06, "Ge9": 0.04, "Si7": 0.04}}, {"eV": -0.25, "spin": "down", "filling": 1.0, "share_on_the_near_atoms": 0.46, "largest_shares": {"Ge12": 0.19, "Si2": 0.06, "Ge9": 0.05, "Si7": 0.04}}, {"eV": 0.01, "spin": "up", "filling": 1.0, "share_on_the_near_atoms": 0.52, "largest_shares": {"Si26": 0.22, "Ge12": 0.05, "Ge42": 0.04, "Ge45": 0.03}}, {"eV": 0.89, "spin": "down", "filling": 0.0, "share_on_the_near_atoms": 0.56, "largest_shares": {"Si26": 0.23, "Ge9": 0.07, "Ge27": 0.04, "Ge35": 0.04}}, {"eV": 1.09, "spin": "up", "filling": 0.0, "share_on_the_near_atoms": 0.53, "largest_shares": {"Ge27": 0.17, "Ge9": 0.11, "Ge35": 0.08, "Ge43": 0.05}}, {"eV": 1.18, "spin": "down", "filling": 0.0, "share_on_the_near_atoms": 0.54, "largest_shares": {"Ge27": 0.13, "Si26": 0.11, "Ge9": 0.07, "Ge35": 0.05}}], "included_correction_for_periodic_images_eV": 0.04, "near_atoms_angstrom": {"Ge9": [-1.58, -1.0, -0.84], "Ge27": [-1.53, 0.99, 1.08], "Ge12": [1.25, 1.17, -1.35], "Si26": [1.4, -1.44, 1.45], "Si1": [-0.45, -2.63, -2.26], "Ge35": [-0.01, 2.56, 2.53], "Si6": [-3.05, 0.16, -2.37], "Ge18": [2.77, -2.77, -0.01], "Ge20": [2.78, 2.75, -0.17], "Si34": [2.74, -0.1, 2.83], "Ge33": [-0.02, -2.86, 2.78], "Ge24": [-2.79, 2.86, 0.0], "Si38": [-2.86, -0.11, 2.83], "O163": [-2.12, 1.19, -3.22], "Ge22": [-2.98, -2.76, 0.18], "O208": [-0.04, -1.87, -3.65], "Ge3": [0.32, 2.98, -2.83], "Si2": [3.25, 0.49, -2.61]}}, "change of HSE06's formation energy in a cell of twice the area, eV": 0.09, "higher_forms_without_the_electronic_search": {"r²SCAN": [{"eV_higher": 1.15, "net_spin_moment_mu_B": 1, "new_bonds_angstrom": {"Ge12–Ge18": 2.73}, "broken_bonds_angstrom": {"Ge18–Ge29": 3.89}}]}}, {"charge": "−2", "formation_energy_eV": {"HSE06": 4.11, "HISS": 5.15, "r²SCAN": 3.56}, "in_HSE06": {"net_spin_moment_mu_B": 0, "atoms": [{"atom": "Si26", "bonds_angstrom": {"Si34": 2.348, "Ge33": 2.416, "Ge18": 2.45}, "bond_angles_degrees": [101.4, 102.8, 104.8], "iao_charge": -0.15, "iao_charge_in_the_clean_stack": 0.07}, {"atom": "Ge9", "bonds_angstrom": {"Si6": 2.401, "Si1": 2.423, "Ge22": 2.47, "Ge27": 2.738}, "bond_angles_degrees": [91.4, 99.0, 102.8, 104.6, 105.9, 148.0], "iao_charge": -0.2, "iao_charge_in_the_clean_stack": -0.21}, {"atom": "Ge27", "bonds_angstrom": {"Si38": 2.467, "Ge24": 2.533, "Ge35": 2.635, "Ge9": 2.738}, "bond_angles_degrees": [92.8, 99.5, 100.5, 101.4, 108.6, 150.3], "iao_charge": 0.09, "iao_charge_in_the_clean_stack": -0.01}, {"atom": "Ge12", "bonds_angstrom": {"Si2": 2.457, "Ge20": 2.512, "Ge3": 2.52}, "bond_angles_degrees": [84.5, 93.0, 102.0], "iao_charge": -0.26, "iao_charge_in_the_clean_stack": -0.05}], "distances_across_the_defect_angstrom": {"Ge9–Ge27": 2.74, "Si26–Ge27": 3.43, "Ge9–Ge12": 3.6, "Ge27–Ge12": 3.62, "Si26–Ge9": 3.64, "Si26–Ge12": 3.65}, "new_bonds_angstrom": {"Ge9–Ge27": 2.74}, "largest_move_of_a_host_atom_angstrom": {"within 5 Å": 0.6, "beyond": 0.32}, "localised_orbitals": [{"eV": -0.02, "spin": "both", "filling": 1.0, "share_on_the_near_atoms": 0.44, "largest_shares": {"Ge12": 0.17, "Si2": 0.06, "Ge9": 0.04, "Si7": 0.04}}, {"eV": 0.45, "spin": "both", "filling": 1.0, "share_on_the_near_atoms": 0.59, "largest_shares": {"Si26": 0.24, "Ge9": 0.05, "Ge12": 0.04, "Si34": 0.04}}, {"eV": 1.3, "spin": "both", "filling": 0.0, "share_on_the_near_atoms": 0.38, "largest_shares": {"Ge27": 0.11, "Ge9": 0.06, "Ge35": 0.05, "Ge43": 0.03}}], "included_correction_for_periodic_images_eV": 0.11, "near_atoms_angstrom": {"Ge27": [-1.44, 0.91, 1.06], "Ge9": [-1.61, -1.0, -0.89], "Ge12": [1.22, 1.17, -1.38], "Si26": [1.22, -1.22, 1.38], "Si1": [-0.47, -2.64, -2.26], "Ge35": [-0.01, 2.55, 2.54], "Ge18": [2.68, -2.69, 0.07], "Ge20": [2.77, 2.73, -0.16], "Si6": [-3.08, 0.14, -2.41], "Si34": [2.73, -0.15, 2.83], "Ge24": [-2.75, 2.81, 0.01], "Ge33": [0.06, -2.82, 2.76], "Si38": [-2.83, -0.12, 2.82], "Ge22": [-2.98, -2.76, 0.18], "O163": [-2.15, 1.18, -3.26], "O208": [-0.04, -1.9, -3.67], "Ge3": [0.31, 3.0, -2.85], "Si2": [3.24, 0.49, -2.6]}}, "change of HSE06's formation energy in a cell of twice the area, eV": 0.08, "higher_forms_without_the_electronic_search": {"r²SCAN": [{"eV_higher": 1.12, "net_spin_moment_mu_B": 0, "new_bonds_angstrom": {"Ge12–Ge18": 2.75, "Si26–Ge29": 2.73}, "broken_bonds_angstrom": {"Ge18–Ge29": 3.91}}]}}, {"charge": "−3", "formation_energy_eV": {"HSE06": 5.25, "HISS": 6.56, "r²SCAN": 4.4}, "in_HSE06": {"net_spin_moment_mu_B": 1, "atoms": [{"atom": "Si26", "bonds_angstrom": {"Si34": 2.363, "Ge33": 2.42, "Ge18": 2.459}, "bond_angles_degrees": [101.2, 104.2, 105.1], "iao_charge": -0.09, "iao_charge_in_the_clean_stack": 0.07}, {"atom": "Ge9", "bonds_angstrom": {"Si1": 2.375, "Si6": 2.385, "Ge22": 2.461}, "bond_angles_degrees": [91.1, 102.0, 103.7], "iao_charge": -0.33, "iao_charge_in_the_clean_stack": -0.21}, {"atom": "Ge27", "bonds_angstrom": {"Si38": 2.491, "Ge24": 2.56, "Ge35": 2.565}, "bond_angles_degrees": [91.9, 99.1, 100.8], "iao_charge": -0.01, "iao_charge_in_the_clean_stack": -0.01}, {"atom": "Ge12", "bonds_angstrom": {"Si2": 2.47, "Ge20": 2.518, "Ge3": 2.527}, "bond_angles_degrees": [84.8, 92.0, 101.8], "iao_charge": -0.23, "iao_charge_in_the_clean_stack": -0.05}], "distances_across_the_defect_angstrom": {"Ge9–Ge27": 2.96, "Si26–Ge27": 3.24, "Ge27–Ge12": 3.49, "Ge9–Ge12": 3.54, "Si26–Ge12": 3.57, "Si26–Ge9": 3.59}, "largest_move_of_a_host_atom_angstrom": {"within 5 Å": 0.57, "beyond": 0.17}, "hirshfeld_spins": {"Ge27": 0.18, "Si26": 0.15, "Ge24": 0.07, "Ge9": 0.07}, "hyperfine_couplings_MHz": [{"atom": "Ge27", "isotope": "Ge-73", "isotropic": -306.1, "principal_values": [-318.5, -300.5, -299.3]}, {"atom": "Si26", "isotope": "Si-29", "isotropic": -252.2, "principal_values": [-285.1, -237.1, -234.5]}, {"atom": "Ge9", "isotope": "Ge-73", "isotropic": -54.6, "principal_values": [-58.5, -53.1, -52.3]}, {"atom": "Ge35", "isotope": "Ge-73", "isotropic": -24.9, "principal_values": [-28.6, -23.6, -22.6]}], "localised_orbitals": [{"eV": 0.31, "spin": "down", "filling": 1.0, "share_on_the_near_atoms": 0.63, "largest_shares": {"Ge12": 0.24, "Si2": 0.07, "Ge9": 0.07, "Si7": 0.05}}, {"eV": 0.59, "spin": "up", "filling": 1.0, "share_on_the_near_atoms": 0.61, "largest_shares": {"Si26": 0.14, "Ge9": 0.13, "Ge35": 0.05, "Si6": 0.05}}, {"eV": 0.77, "spin": "down", "filling": 1.0, "share_on_the_near_atoms": 0.61, "largest_shares": {"Si26": 0.15, "Ge9": 0.13, "Ge35": 0.06, "Ge27": 0.05}}, {"eV": 1.04, "spin": "up", "filling": 1.0, "share_on_the_near_atoms": 0.59, "largest_shares": {"Ge27": 0.15, "Si26": 0.11, "Ge9": 0.06, "Ge24": 0.05}}, {"eV": 1.58, "spin": "down", "filling": 0.0, "share_on_the_near_atoms": 0.52, "largest_shares": {"Ge27": 0.13, "Si26": 0.11, "Ge24": 0.05, "Ge9": 0.05}}], "included_correction_for_periodic_images_eV": 0.24, "near_atoms_angstrom": {"Ge27": [-1.22, 0.94, 1.13], "Ge9": [-1.51, -1.09, -0.99], "Ge12": [1.24, 1.12, -1.34], "Si26": [1.2, -1.2, 1.36], "Si1": [-0.55, -2.78, -2.37], "Ge35": [-0.05, 2.66, 2.64], "Ge18": [2.64, -2.7, 0.04], "Ge24": [-2.71, 2.74, 0.09], "Ge20": [2.75, 2.74, -0.14], "Si6": [-3.04, 0.02, -2.44], "Si34": [2.7, -0.1, 2.82], "Ge33": [0.03, -2.8, 2.76], "Si38": [-2.78, -0.05, 2.8], "Ge22": [-2.95, -2.75, 0.12], "Ge3": [0.29, 2.95, -2.8], "O163": [-2.18, 1.12, -3.3], "Si2": [3.28, 0.49, -2.58], "O208": [-0.04, -2.08, -3.78]}}, "change of HSE06's formation energy in a cell of twice the area, eV": 0.01}, {"charge": "−4", "formation_energy_eV": {"HSE06": 6.25, "HISS": 7.88, "r²SCAN": 5.24}, "in_HSE06": {"net_spin_moment_mu_B": 0, "atoms": [{"atom": "Si26", "bonds_angstrom": {"Si34": 2.38, "Ge18": 2.407, "Ge27": 2.422, "Ge33": 2.424}, "bond_angles_degrees": [106.1, 107.7, 108.1, 108.9, 112.2, 113.7], "iao_charge": 0.05, "iao_charge_in_the_clean_stack": 0.07}, {"atom": "Ge9", "bonds_angstrom": {"Si1": 2.331, "Si6": 2.373, "Ge22": 2.434, "Ge27": 2.485}, "bond_angles_degrees": [99.9, 107.8, 108.5, 113.1, 113.2, 114.1], "iao_charge": -0.23, "iao_charge_in_the_clean_stack": -0.21}, {"atom": "Ge27", "bonds_angstrom": {"Si26": 2.422, "Ge9": 2.485, "Ge12": 2.499, "Ge35": 2.576}, "bond_angles_degrees": [106.2, 106.3, 107.1, 107.9, 109.8, 118.9], "iao_charge": -0.06, "iao_charge_in_the_clean_stack": -0.01}, {"atom": "Ge12", "bonds_angstrom": {"Si2": 2.418, "Ge20": 2.464, "Ge3": 2.466, "Ge27": 2.499}, "bond_angles_degrees": [95.1, 100.4, 106.5, 112.0, 112.8, 124.9], "iao_charge": -0.08, "iao_charge_in_the_clean_stack": -0.05}, {"atom": "Ge24", "bonds_angstrom": {"Si32": 2.388, "Ge16": 2.463, "Ge11": 2.493, "Ge35": 2.564}, "bond_angles_degrees": [100.5, 105.6, 108.4, 108.8, 112.7, 120.4], "iao_charge": -0.07, "iao_charge_in_the_clean_stack": -0.01}, {"atom": "Si38", "bonds_angstrom": {"Si30": 2.372, "Ge41": 2.411, "Ge48": 2.413, "Ge35": 2.593}, "bond_angles_degrees": [102.0, 102.5, 105.7, 105.7, 107.0, 132.0], "iao_charge": -0.03, "iao_charge_in_the_clean_stack": 0.06}, {"atom": "Si28", "bonds_angstrom": {"Si36": 2.39, "Ge19": 2.441, "Ge20": 2.464}, "bond_angles_degrees": [99.1, 100.1, 101.3], "iao_charge": -0.11, "iao_charge_in_the_clean_stack": 0.07}, {"atom": "Ge35", "bonds_angstrom": {"Ge24": 2.564, "Ge27": 2.576, "Si38": 2.593}, "bond_angles_degrees": [93.1, 93.2, 95.6], "iao_charge": -0.09, "iao_charge_in_the_clean_stack": -0.02}], "distances_across_the_defect_angstrom": {"Si26–Ge27": 2.42, "Ge9–Ge27": 2.48, "Ge27–Ge12": 2.5, "Si26–Ge9": 3.92, "Si26–Ge12": 3.96, "Ge9–Ge12": 4.08}, "new_bonds_angstrom": {"Ge9–Ge27": 2.48, "Ge12–Ge27": 2.5, "Ge24–Ge35": 2.56, "Si26–Ge27": 2.42, "Ge35–Si38": 2.59}, "broken_bonds_angstrom": {"Ge24–Ge27": 3.81, "Ge27–Si38": 3.76, "Si28–Ge35": 3.13, "Ge35–Ge43": 3.0, "Ge35–Ge44": 2.96}, "largest_move_of_a_host_atom_angstrom": {"within 5 Å": 2.28, "beyond": 0.41}, "included_correction_for_periodic_images_eV": 0.45, "near_atoms_angstrom": {"Ge27": [-0.03, 0.13, 0.18], "Ge9": [-1.58, -1.3, -1.12], "Si26": [1.38, -1.38, 1.45], "Ge12": [1.47, 1.39, -1.38], "Ge35": [-1.0, 1.81, 1.87], "Si1": [-0.49, -2.88, -2.44], "Si6": [-3.04, 0.1, -2.36], "Ge18": [2.7, -2.8, 0.03], "Si38": [-2.71, 0.1, 2.81], "Ge24": [-2.7, 2.84, 0.26], "Si34": [2.67, -0.01, 2.9], "Ge33": [-0.03, -2.8, 2.82], "Ge20": [2.81, 2.91, 0.02], "O163": [-2.13, 1.13, -3.26], "Ge22": [-2.96, -2.77, 0.24], "Ge3": [0.22, 3.02, -2.74], "Si2": [3.36, 0.44, -2.55], "O208": [0.04, -2.14, -3.83], "Si28": [1.23, 3.98, 1.57], "Ge16": [-4.32, 1.4, -0.93], "Ge11": [-1.38, 4.27, -1.29], "Ge41": [-1.44, -1.38, 4.23], "Si30": [-4.19, -1.41, 1.74], "Ge19": [0.18, 5.59, 0.06], "Ge48": [-4.18, 1.36, 4.24], "Si32": [-4.19, 4.22, 1.51], "Si36": [2.67, 5.47, 2.76]}}, "change of HSE06's formation energy in a cell of twice the area, eV": 0.05}], "HSE06's levels beyond that range, without the electronic search, eV": {"+2/+1": -0.68}, "charges_tried_and_not_held": {"r²SCAN": {"+4": "a hole lay in the stack's own filled states, wholly or in part", "+3": "a hole lay in the stack's own filled states, wholly or in part"}}, "agreement_of_the_functionals": {"formation_energies_of_one_sign": "6 of 6"}, "run_times": ["r²SCAN relaxation in our DFT code (212 atoms): 55 s on 16 vCPUs (AMD EPYC).", "search of the defect's forms with the learned potential PET-MAD, 2 runs (211 atoms): 266 to 318 s each on 16 vCPUs (AMD EPYC, Intel Xeon).", "r²SCAN single point with a search for lower states in our DFT code (212 atoms): 140 s on 16 vCPUs (AMD EPYC).", "r²SCAN rough single points on the proposed forms in our DFT code, 6 runs (211 atoms): 50 to 152 s each on 16 vCPUs (AMD EPYC, AMD EPYC 9755, Intel Xeon 6975P-C).", "r²SCAN relaxation in our DFT code, 63 runs (211 to 212 atoms): 11 to 32 s each on one H100.", "relaxations with a learned potential, and not DFT, 12 runs (211 atoms): 6 to 18 s each on one shared H100.", "r²SCAN single point with a search for lower states in our DFT code, 10 runs (211 atoms): 12 to 37 s each on one H100.", "HSE06 relaxation in our DFT code (212 atoms): 328 s on 16 vCPUs (AMD EPYC).", "HSE06 single point with a search for lower states in our DFT code (212 atoms): 38 s on one H200.", "HSE06 relaxation in our DFT code, 14 runs (211 to 423 atoms): 18 to 120 s each on one H100.", "HSE06 single point with a search for lower states in our DFT code, 14 runs (211 atoms): 37 to 52 s each on one H100.", "HISS single point with a search for lower states in our DFT code, 7 runs (211 to 212 atoms): 55 to 78 s each on one H100.", "TASK single point with a search for lower states in our DFT code, 6 runs (211 atoms): 13 to 27 s each on one H100.", "TASK single point with a search for lower states in our DFT code (212 atoms): 139 s on 16 vCPUs (AMD EPYC).", "HSE06 relaxation in our DFT code (424 atoms): 44 s on one H200."]}